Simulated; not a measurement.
{"formula": "Ni2HfAl", "space_group": "Fm-3m", "property": "relaxed structure and ground state", "method": {"name": "PBE", "program": "dft", "in_general": "The crystal is relaxed with density functional theory in a plane-wave PAW code, using PBE, a GGA functional, with spin. DFT starts from a learned potential's guess (PET-MAD or PET-OMat) where that lies near the starting structure, and from the starting structure too where the guess goes far. A few collinear magnetic orders are tried wherever a moment survives, and the relaxation keeps the starting symmetry unless such an order lowers it. All this is at 0 K, for perfectly ordered crystals, without zero-point energy, spin–orbit coupling, a Hubbard U or long-range dispersion forces."}, "values": {"volume_Å3_per_atom": 14.16, "density_g_per_cm3": 9.46, "formation_energy_eV_per_atom": -0.625, "band_gap_eV": 0.0, "magnetic_order": "none"}, "structure": {"cell": {"a": 6.097}, "sites": [["Ni", "8c", 0.25, 0.25, 0.25], ["Hf", "4a", 0, 0, 0], ["Al", "4b", 0.5, 0.5, 0.5]], "relaxed_in": "PBE", "starting_structure": "a calculated one from the Materials Project", "before_relaxation": {"space_group": "Fm-3m", "cell": {"a": 6.03}, "sites": [["Ni", "8c", 0.25, 0.25, 0.25], ["Hf", "4a", 0, 0, 0], ["Al", "4b", 0.5, 0.5, 0.5]]}}, "notes_on_the_results": {"notes": ["Relaxed Ni₂HfAl: space group Fm-3m, 4 atoms in the primitive cell, 14.16 Å³ per atom, 9.46 g/cm³", "Neighbours: Ni has 4 Hf at 2.64 Å, 4 Al at 2.64 Å and 6 Ni at 3.05 Å. Hf has 8 Ni at 2.64 Å and 6 Al at 3.05 Å. Al has 8 Ni at 2.64 Å and 6 Hf at 3.05 Å.", "Formation energy: −0.625 eV per atom, from ferromagnetic fcc Ni (space group Fm-3m), hcp Hf (space group P6_3/mmc) and fcc Al (space group Fm-3m).", "Magnetism: no moments. No lower state came from starting with parallel or opposed spins.", "Band gap (PBE): none, so it is a metal. The density of states at the Fermi level, averaged over about 0.1 eV, is 0.72 per eV per atom."]}, "run_times": {"this_calculation": ["PBE single point, 15 runs: from 3 s (4 atoms, 6×6×6 k-mesh, spin-polarised) to 6 s (8 atoms, 256 k-points, spin-polarised, light settings) on 4 vCPUs (AMD EPYC), summing to 64 s.", "PBE relaxation, 2 runs (4 atoms): 4 s (9×9×9 k-mesh, 5 steps) and 7 s (16×16×16 k-mesh, 4 steps) on 4 vCPUs (AMD EPYC).", "PBE single point with band energies (4 atoms, 9×9×9 k-mesh, bands at 132 k-points): 4 s on 4 vCPUs (AMD EPYC).", "Together these used 5.3 vCPU-minutes."]}}